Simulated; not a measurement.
{"formula": "Y2MgGa2", "space_group": "P4/mbm", "property": "orbital make-up of the electronic states", "method": {"name": "r²SCAN, with Löwdin's projections of the states", "program": "our DFT code", "known_error": "In our tests on 61 crystals, our DFT code and VASP agreed within 0.05 eV on a centre and 1 point on a share nine times in ten, but another choice of orbitals often changes a share by 10 to 60% of itself, and typically moves a centre by 0.1 eV, or by 0.3 for an early metal's d and 0.7 for a metal's p."}, "notes": ["Our DFT code projects the states on free atoms' orbitals, made orthogonal by Löwdin's method, and our own script averages over energy, so counts and shares are approximate.", "A shell's centre is the mean energy of the middle 80% of its filled states, over all its element's atoms, and its marks are the means around their 10% and 90% points. Its count includes its share of the bonds, so a formally empty shell has one too.", "Energies are from the Fermi level, and states are counted down to −17 eV. A shell may have gaps between its marks, so its centre is a mean and needn't be a level. Weight in a distant band can pull a mark far out, and the centre too.", "Densities of states are of both spins, and are converged to about 5%, except beside narrow peaks and in dips. Those at the Fermi level are averaged over about 0.1 eV, so beside a steep edge they take in its tail.", "The rest of the states lies in shells that aren't named, such as most elements' outer s, or in no orbital, as between the atoms. Most metals' empty p shells aren't projected on, so their neighbours' counts and shares take in part of that weight.", "The d shell of Y is wide enough to take in part of the neighbours' states, so its weight in the filled states and at the Fermi level can be too high."], "structure": {"cell": {"a": 7.407, "c": 4.252}, "sites": [["Y", "4g", 0.1743, 0.6743, 0], ["Mg", "2b", 0, 0, 0.5], ["Ga", "4h", 0.3775, 0.8775, 0.5]], "relaxed_in": "r²SCAN", "starting_structure": "a calculated one from the Materials Project"}, "values": {"filled_shells": {"Y 4d": {"electrons_per_atom": 2.1, "centre_eV": -1.54, "lower_mark_eV": -5.4, "upper_mark_eV": -0.2}, "Ga 4s": {"electrons_per_atom": 1.2, "centre_eV": -6.2, "lower_mark_eV": -7.8, "upper_mark_eV": -3.2}, "Ga 4p": {"electrons_per_atom": 2.6, "centre_eV": -1.75, "lower_mark_eV": -4.7, "upper_mark_eV": -0.4}}, "states_at_the_fermi_level_per_eV_per_atom": 0.58, "mean_states_per_eV_per_atom_in_ranges_from_the_fermi_level": {"−1.5 to 0 eV": 0.79, "−0.3 to 0 eV": 0.7, "0 to 0.3 eV": 0.57, "0 to 1.5 eV": 0.4}, "shares_at_the_fermi_level_percent": {"Y 4d": 59, "Ga 4p": 31, "Ga 4s": 1, "the rest": 9}, "states_at_the_fermi_level_per_eV_per_atom_of_its_element": {"Y 4d": 0.86, "Ga 4s": 0.015, "Ga 4p": 0.44}}, "ground_state": {"method": "r²SCAN", "program": "our DFT code", "energy_above_hull_meV_per_atom": 18, "magnetic_order": "none"}, "notes_on_the_results": {"notes": ["Within 1.5 eV of the Fermi level the density of states, per eV and atom and averaged over about 0.1 eV, is highest (1.02) at −0.50 eV. It stays above half of that from −1.48 to +0.38 eV. Within 1.5 eV of the Fermi level it is lowest (0.26) at +1.10 eV."]}, "run_times": {"this_property": ["Our DFT code, r²SCAN single point with density of states (10 atoms, 200 k-points, 1,296-point k-mesh for the density of states): 16 s on 16 vCPUs (AMD EPYC)."]}}